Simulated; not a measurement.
{"formula": "La4Y3MgTe8", "space_group": "R-3m", "property": "optical response and colour of a metal", "method": {"name": "r²SCAN+rVV10", "program": "dft", "known_error": "In our tests on 21 metals, its reflectance near 633 nm missed the measured one by 4 percentage points in the median, but by 19 to 28 in copper, TiN and AuAl₂, and in an earlier test by 38 in VN."}, "notes": ["The spectrum is that of independent particles, without local fields or spin–orbit coupling. The free electrons' damping isn't calculated, but taken as 0.1 eV. The transitions between bands are smeared by 0.1 eV, and their lifetimes, which would smooth peaks and dips, are left out.", "A reflectance is a flat surface's at normal incidence, and the colour is that of its mirror reflection in daylight. They and ε are means over polarisations. The film is free-standing and has that mean ε, and the sunlight is AM1.5G. The sphere is far smaller than the wavelength, and a value for a range is a mean over photon energy. The dip is the lowest clear local minimum from 390 to 750 nm, and its place is only rough.", "r²SCAN+rVV10 misplaces the f levels of La, so the transitions from or to them are unreliable.", "The lowest plasmon is taken as the first energy at which ε₁ rises through zero with an ε₂ under 2, or under 5 if that zero is sharp. The strongest peak of energy loss can lie far higher. Over 8 eV ε₁ often grazes zero, so the plasmon can be many eV wide, and another zero could have counted. Its energy hasn't been tested against measurement."], "values": {"unscreened_plasma_energy_of_free_electrons_eV": 3.7, "least_unscreened_plasma_energy_over_polarisations_eV": 3.6, "polarisation_of_plasmon_and_onset": "none, as they are those of the mean ε", "lowest_plasmon_eV": 15.06, "interband_onset_eV": null, "reflectance_percent": {"450 nm": 16, "550 nm": 17, "633 nm": 27, "650 nm": 28}, "permittivity_at_633_nm": {"ε1": 0.1, "ε2": 4.1}, "dip_in_reflectance": {"wavelength_nm": 500, "reflectance_percent": 11}, "interband_ε2": {"0.5 eV": 28, "0.75 eV": 11, "1 eV": 5.3, "1.25 eV": 3.4, "1.5 eV": 3.5, "2 eV": 3.8, "3 eV": 2.4, "5 eV": 9.9}, "colour_CIELAB": {"L*": 50, "a*": 15, "b*": 8, "C*": 17}, "sunlight_absorbed_by_an_opaque_piece_percent": 54, "daylight_through_a_10_nm_film_percent": 73, "width_of_hyperbolic_range_eV": 0.0, "absorption_of_a_small_sphere_in_water_um2_per_um3": {"400 to 700 nm": 17, "700 to 1350 nm": 22}, "mean_interband_ε2_from_800_to_2500_nm": 8.1}, "structure": {"cell": {"a": 8.803, "c": 22.149}, "sites": [["La", "3a", 0, 0, 0], ["La", "9e", 0.5, 0, 0], ["Y", "9d", 0.5, 0, 0.5], ["Mg", "3b", 0, 0, 0.5], ["Te", "6c", 0, 0, 0.2443], ["Te", "18h", 0.1618, 0.8382, 0.5753]], "relaxed_in": "r²SCAN+rVV10", "starting_structure": "a calculated one from the Alexandria database"}, "ground_state": {"method": "r²SCAN+rVV10", "program": "dft", "energy_above_hull_meV_per_atom": 59, "magnetic_order": "none"}, "notes_on_the_results": {"notes": ["The free electrons' plasma energy is 3.70 eV (3.6 across c and 3.9 along c). The mean ε₁ first rises through zero at 1.92 eV, but with an ε₂ of 4.2 that is too damped to count as a plasmon. With such a loss a zero counts only if its width is under a fifth of its energy, and this one's width is more than that energy. The lowest zero that is sharp, or has little loss, is the plasmon at 15.06 eV.", "Up to 8 eV, the mean ε₂ of the transitions between bands has a local peak of 11 at 5.2 eV. It is already over 1 at 0.3 eV, the lowest energy that is looked at, so no onset is given. A clear window, in which it stays under 1 just above the plasmon, is looked for only where the plasmon lies under 5 eV.", "At 633 nm, by axis, ε is −0.12 + 4.3i across c and 0.55 + 3.5i along c. Depending on the polarisation, it reflects 30% across c and 23% along c, a contrast of 7 points.", "Between 0.5 and 5 eV, a small sphere of it in water absorbs with its most prominent peak at 1.54 eV, where its cross-section for each volume is 43 μm² per μm³ and ε is −3.4 + 3.1i for the polarisation that absorbs most. The sphere's plasmon needs ε₁ near −3.5 and a small ε₂.", "From 5.83 eV to 6.03 eV, ε₁ is negative for one polarisation and positive for another, and that is the widest of several such stretches. But to count as hyperbolic it has to be larger in size than ε₂ in both, and no such range is 0.05 eV wide. Within that stretch it comes nearest at 5.95 eV, where ε is −0.22 + 8.1i across c and 0.31 + 9.7i along c."]}, "run_times": {"this_property": ["r²SCAN+rVV10 single point with independent-particle optics (16 atoms, 5×5×5 k-mesh, 305 bands, k·p interpolation between the k-points): 1.8 min on 16 vCPUs (Intel Xeon)."]}}